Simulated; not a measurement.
{"formula": "CrB2", "space_group": "P6/mmm", "property": "relaxed structure and ground state", "method": {"name": "r²SCAN", "program": "VASP 6.6.1", "in_general": "The crystal is relaxed with density functional theory in VASP, a plane-wave PAW code, using r²SCAN, a meta-GGA functional, with spin. DFT starts from a learned potential's guess (PET-MAD or PET-OMat) where that lies near the starting structure, and from the starting structure too where the guess goes far. A few collinear magnetic orders are tried wherever a moment survives, and the relaxation keeps the starting symmetry unless such an order lowers it. All this is at 0 K, for perfectly ordered crystals, without zero-point energy, spin–orbit coupling, a Hubbard U or long-range dispersion forces. VASP gives the energies, forces and stresses, and our own optimiser moves the atoms and the cell, with the stress corrected for the finite cutoff.", "caveats": ["In our tests r²SCAN made most magnetic metals' net moments too large, a few by over half. A weak moment can be several times too large, and even a large one may not be real.", "r²SCAN puts the magnetic metals Cr, Fe and Co too low in energy beside many of their compounds, so one that has been made can seem unstable, most of all where that element is among its competing phases. In our tests, the formation energies of CoSb, Co₂P, Zr₂Co, HfCo₂, FeGe, FeSi and Cr₃Si lay about 0.1 to 0.2 eV per atom above measured ones, but those of Pt's alloys with Cr or Fe (CrPt₃, FePt, FePt₃ and Fe₃Pt) lay about as far below."]}, "notes": ["r²SCAN puts the magnetic metals Cr, Fe and Co too low in energy beside many of their compounds, so one that has been made can seem unstable, most of all where that element is among its competing phases. In our tests, the formation energies of CoSb, Co₂P, Zr₂Co, HfCo₂, FeGe, FeSi and Cr₃Si lay about 0.1 to 0.2 eV per atom above measured ones, but those of Pt's alloys with Cr or Fe (CrPt₃, FePt, FePt₃ and Fe₃Pt) lay about as far below.", "In our tests r²SCAN made most magnetic metals' net moments too large, a few by over half. A weak moment can be several times too large, and even a large one may not be real."], "caution": "Some of these results are doubtful; see the notes after them.", "values": {"volume_Å3_per_atom": 7.83, "density_g_per_cm3": 5.2, "formation_energy_eV_per_atom": -0.356, "cohesive_energy_eV_per_atom": 5.62, "band_gap_eV": 0.0, "magnetic_order": "antiferromagnetic", "net_spin_moment_μB_per_formula_unit": 0.0, "largest_atomic_spin_moment_μB": 1.91}, "structure": {"cell": {"a": 2.964, "c": 3.086}, "sites": [["Cr", "1a", 0, 0, 0], ["B", "2d", "1/3", "2/3", 0.5]], "relaxed_in": "r²SCAN", "starting_structure": "a measured one from the Crystallography Open Database", "before_relaxation": {"space_group": "P6/mmm", "cell": {"a": 2.97, "c": 3.07}, "sites": [["Cr", "1a", 0, 0, 0], ["B", "2d", "1/3", "2/3", 0.5]]}}, "measured": ["Measured at an unlisted temperature: a = 2.970 Å and c = 3.070 Å (Post et al., Acta Metallurgica, 1954; COD 1510641). The relaxed volume is 0.1% larger."], "notes_on_the_results": {"notes": ["Relaxed CrB₂: space group P6/mmm, 3 atoms in the primitive cell, 7.83 Å³ per atom, 5.20 g/cm³", "Neighbours: Cr has 12 B at 2.30 Å and 6 Cr at 2.96 Å. B has 3 B at 1.71 Å and 6 Cr at 2.30 Å.", "Formation energy: −0.356 eV per atom, from antiferromagnetic bcc Cr (space group Im-3m) and α-rhombohedral B (space group R-3m).", "Cohesive energy: 5.62 eV per atom, from free atoms. The elements' own are Cr 3.47, B 6.16.", "Magnetism: antiferromagnetic, with no net moment. Spins are opposed in 2/3 of the Cr–Cr pairs at 2.96 Å and in none at 3.09 Å. The spins form alternating (100) layers, 2.6 Å apart. The moments within atomic spheres, whose radii are about 0.4 of each atom's shortest bond and so grow with it, are Cr ±1.91 μB.", "This is the lowest state found from 13 collinear starts. On the structure relaxed from parallel spins, rougher runs with fewer k-points give the states these energies in meV per Cr, by the share of Cr–Cr pairs that are opposed: this order (2/3 at 2.98 Å, none at 3.06 Å and 2/3 at 5.16 Å), −21; 2/3 at 2.98 Å, none at 3.06 Å and 1/3 at 5.16 Å, −12.2; parallel, 0; none at 2.98 Å, all at 3.06 Å and none at 5.16 Å, +8.0. With each relaxed and with the full k-points, this state lies 29 meV per Cr below parallel spins. The list leaves out further states, from +16.2 up.", "By our own fit to the orders' energies, the couplings compete. So a non-collinear order, which this search leaves out, may be lower.", "This order strains the crystal by up to 0.5%, which is averaged out in the structure above.", "Band gap (r²SCAN): none, so it is a metal. The density of states at the Fermi level, averaged over about 0.1 eV, is 0.36 per eV per atom."], "on_the_method": {"caveats": ["By our own fit to the orders' energies, the couplings compete. So a non-collinear order, which this search leaves out, may be lower."]}}, "run_times": {"this_calculation": ["VASP, r²SCAN single point, 21 runs: from 22 s (3 atoms, 11×11×11 k-mesh, light settings) to 6.4 min (12 atoms, 432 k-points, spin-polarised, light settings) on 4 vCPUs (AMD EPYC), summing to 39 min.", "The learned potential PET-OMat, finite-difference Hessian to precondition DFT's relaxation, 5 runs: from 8 s (6 atoms) to 11 s (3 atoms) on 4 vCPUs, summing to 47 s.", "VASP, r²SCAN relaxation (3 atoms, 10×10×10 k-mesh, spin-polarised, 4 steps): 2.6 min on 4 vCPUs (AMD EPYC).", "VASP, r²SCAN relaxation, 4 runs (spin-polarised): from 93 s (6 atoms, 392 k-points, 4 steps) to 2.8 min (6 atoms, 432 k-points, 5 steps) on 16 vCPUs, summing to 7.7 min.", "VASP, r²SCAN single point with band energies (6 atoms, 972 k-points, bands at 394 k-points, spin-polarised): 2.5 min on 16 vCPUs (Intel Xeon).", "Together these used 5.5 vCPU-hours."]}}